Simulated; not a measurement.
{"formula": "Ba3AuSn3", "space_group": "C2/m", "property": "Mössbauer parameters", "of": {"nucleus": "119Sn"}, "method": {"name": "r²SCAN", "program": "dft", "known_error": "In our tests its isomer shifts missed 27 measured ones by 0.12 mm/s on average, and its splittings were typically a quarter off, and too large for tin(II)."}, "notes": ["The parameters are for atoms at rest. Velocities are for the γ ray of 23.87 keV. The splitting has the sign of eQVzz, for the excited level's tabulated quadrupole moment Q of −132 mb (Stone, IAEA, INDC(NDS)-0833, 2021). A site's number counts its element's sites in the structure's order.", "The isomer shift is against CaSnO₃ or SnO₂, from the density at the nucleus by a straight line that is fitted to the measured shifts of 27 sites. How well it ranks similar crystals hasn't been tested.", "Spin–orbit coupling is left out, which can move the gradients at and beside Au and Sn. In our tests it moved some heavy elements' by next to nothing, and Bi's in Bi₂Se₃ by over half.", "Where the asymmetry is near 1, the signs and Vzz's axis say little."], "values": {"sites": {"Sn1": {"isomer_shift_mm_per_s": 2.04, "quadrupole_splitting_mm_per_s": 0.38, "Vzz_1e21_V_per_m2": -4.6, "asymmetry": 0.05, "Vzz_axis": "at 88° to its shortest bond (to Sn)"}, "Sn2": {"isomer_shift_mm_per_s": 2.02, "quadrupole_splitting_mm_per_s": -1.35, "Vzz_1e21_V_per_m2": 16.1, "asymmetry": 0.24, "Vzz_axis": "towards a neighbouring Sn"}, "Sn3": {"isomer_shift_mm_per_s": 2.03, "quadrupole_splitting_mm_per_s": 1.46, "Vzz_1e21_V_per_m2": -15.7, "asymmetry": 0.87, "Vzz_axis": "along b"}}, "mean_isomer_shift_mm_per_s": 2.03}, "structure": {"cell": {"a": 12.702, "b": 5.028, "c": 16.863, "beta": 109.86}, "sites": [["Ba", "4i", 0.0402, 0, 0.2723], ["Ba", "4i", 0.1739, 0, 0.5793], ["Ba", "4i", 0.3134, 0, 0.8952], ["Au", "4i", 0.4137, 0, 0.1288], ["Sn", "4i", 0.0654, 0, 0.9464], ["Sn", "4i", 0.3343, 0, 0.2695], ["Sn", "4i", 0.4637, 0, 0.575]], "relaxed_in": "r²SCAN", "starting_structure": "a calculated one from the Alexandria database"}, "ground_state": {"method": "r²SCAN", "program": "dft", "energy_above_hull_meV_per_atom": 29, "magnetic_order": "none"}, "notes_on_the_results": {"notes": ["By Löwdin's projections, Sn1's valence shell holds 1.43 s and 2.99 p electrons, of which the p orbital along the axis of Vzz holds 1.07 electrons, and the two across it 0.96 each on average; Sn2's valence shell holds 1.43 s and 3.04 p electrons, of which the p orbital along the axis of Vzz holds 0.83 electrons, and the two across it 1.11 each on average; Sn3's valence shell holds 1.38 s and 2.93 p electrons, of which the p orbital along the axis of Vzz holds 1.13 electrons, and the two across it 0.90 each on average. These counts move charge from anions to cations, so they compare only between sites with like neighbours, and to about 0.03 electron. In our tests such counts followed large changes of a gradient, but not always those of about 10%. In a few test crystals an s electron was worth about +3.6 mm/s of shift, and a p electron −0.4."]}, "run_times": {"this_property": ["r²SCAN single point with electric field gradients, 2 runs (14 atoms): 13 s (200 k-points) and 28 s (441 k-points) on 16 vCPUs (AMD EPYC).", "r²SCAN single point (14 atoms, 200 k-points): 34 s on 16 vCPUs (AMD EPYC).", "Together these used 20 vCPU-minutes."]}}